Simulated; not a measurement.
{"formula": "Sc3CoIr2Sn3", "space_group": "P-62m", "property": "Mössbauer parameters", "of": {"nucleus": "119Sn"}, "method": {"name": "r²SCAN", "program": "dft", "known_error": "In our tests its isomer shifts missed 27 measured ones by 0.12 mm/s on average, and its splittings were typically a quarter off, and too large for tin(II)."}, "notes": ["The parameters are for atoms at rest. Velocities are for the γ ray of 23.87 keV. The splitting has the sign of eQVzz, for the excited level's tabulated quadrupole moment Q of −132 mb (Stone, IAEA, INDC(NDS)-0833, 2021).", "The hyperfine field rests on the calculated magnetic order, leaves out its orbital and dipolar parts, and isn't given as a value. At Sb in Pd₂MnSb it was 15% too large (Phys. Rev. C 13, OSTI 7362589).", "The isomer shift is against CaSnO₃ or SnO₂, from the density at the nucleus by a straight line that is fitted to the measured shifts of 27 sites. How well it ranks similar crystals hasn't been tested.", "Spin–orbit coupling is left out, which can move the gradients at and beside Ir and Sn. In our tests it moved some heavy elements' by next to nothing, and Bi's in Bi₂Se₃ by over half.", "The gradients are those of the magnetic state, whose order, uneven filling of the orbitals or slight distortion can give a site a gradient or an asymmetry that the structure's symmetry forbids.", "The remaining notes are on the crystal's structure and ground state.", "r²SCAN can give a metal moments that are too large, or that the real one lacks, and can choose the wrong order."], "caution": "The crystal's structure or ground state is in some doubt; see the notes after the results.", "structure": {"cell": {"a": 7.546, "c": 3.295}, "sites": [["Sc", "3f", 0.3948, 0, 0], ["Co", "1a", 0, 0, 0], ["Ir", "2d", "1/3", "2/3", 0.5], ["Sn", "3g", 0.7307, 0, 0.5]], "relaxed_in": "r²SCAN", "starting_structure": "a guess, made by putting other elements into another crystal's structure, and relaxing or resizing it with learned potentials"}, "values": {"sites": {"Sn": {"isomer_shift_mm_per_s": 1.61, "quadrupole_splitting_mm_per_s": -1.05, "Vzz_1e21_V_per_m2": 12.5, "asymmetry": 0.35, "Vzz_axis": "along c", "contact_hyperfine_field_T": null}}}, "ground_state": {"method": "r²SCAN", "program": "dft", "energy_above_hull_meV_per_atom": 0, "magnetic_order": "antiferromagnetic", "kind_of_order_is_decided_in_this_method": false}, "notes_on_the_results": {"notes": ["At Sn the calculation gives a contact hyperfine field of size 1.6 to 1.8 T.", "By Löwdin's projections, Sn's valence shell holds 1.38 s and 3.07 p electrons, of which the p orbital along the axis of Vzz holds 0.91 electrons, and the two across it 1.08 each on average. These counts move charge from anions to cations, so they compare only between sites with like neighbours, and to about 0.03 electron. In our tests an imbalance of under 0.2 electron followed the gradient poorly. In a few test crystals an s electron was worth about +3.6 mm/s of shift, and a p electron −0.4.", "The remaining notes are on the crystal's structure and ground state.", "The magnetic order is undecided, since the lowest states are too close to rank with confidence."]}, "run_times": {"this_property": ["r²SCAN single point with electric field gradients, 2 runs (18 atoms, spin-polarised): 60 s (288 k-points) and 1.9 min (600 k-points) on 16 vCPUs (AMD EPYC).", "r²SCAN single point (18 atoms, 360 k-points, spin-polarised): 1.8 min on 16 vCPUs (AMD EPYC).", "Together these used 75 vCPU-minutes."]}}